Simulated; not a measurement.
{"formula": "Cs3PdH5", "space_group": "P4/mbm", "property": "Seebeck coefficient against doping and temperature", "of": {"carriers": "electrons"}, "method": {"name": "Boltzmann equation at a constant relaxation time, on r²SCAN's bands with spin–orbit coupling", "program": "The DFT code and BoltzTraP2 26.3.1", "known_error": "In our only tests with gaps over 1 eV in r²SCAN, on three oxides and TiCoSb, whose gaps reach 2.2 eV, it fell short of all 14 measured coefficients, typically by a third. Our checks add no k-points between the lines that a note describes, so a value can occasionally be off by several times what they show, above all where many bands cross near an edge, as in a supercell."}, "notes": ["Each mass is that of one parabolic band with as many electrons and the same conductivity or Seebeck coefficient.", "The values without an axis are for grains of all orientations side by side.", "While one sign of carrier conducts, the coefficient depends on how the relaxation time changes with energy, and not on its length. The second set of values has scattering in proportion to the density of states, which in doped crystals missed measurements by more, nearly always falling short, and sometimes had the wrong sign.", "Doping only moves the Fermi level in the static crystal's bands, which is crude at 10²¹ per cm³. Phonon drag and polarons are left out, and whether the crystal can be so doped or so heated isn't calculated.", "The remaining notes are on the crystal's structure and ground state.", "The gap in r²SCAN is typically 20 to 30% too narrow, by our tests."], "caution": "Some of these results are doubtful; see the notes after them.", "values": {"net_doping_per_cm3": [1e+18, 1e+19, 1e+20, 1e+21], "seebeck_coefficient_microvolt_per_K": {"300 K": [-556, -359, -171, -63], "600 K": [-655, -457, -264, -109], "900 K": [-713, -515, -320, -141]}, "seebeck_coefficient_with_scattering_by_density_of_states_microvolt_per_K": {"300 K": [-516, -318, -131, 11], "600 K": [-588, -390, -195, -25], "900 K": [-639, -441, -245, -64]}, "seebeck_coefficient_by_axis_microvolt_per_K": {"a": {"300 K": [-556, -359, -171, -66], "600 K": [-657, -459, -267, -113], "900 K": [-716, -518, -322, -143]}, "c": {"300 K": [-556, -359, -171, -58], "600 K": [-651, -453, -260, -104], "900 K": [-709, -511, -315, -137]}}, "conductivity_over_relaxation_time_1e18_per_ohm_m_s": {"300 K": [0.031, 0.31, 3.1, 25], "600 K": [0.027, 0.27, 2.7, 21], "900 K": [0.022, 0.22, 2.1, 17]}, "conductivity_over_relaxation_time_by_axis_1e18_per_ohm_m_s": {"a": {"300 K": [0.027, 0.27, 2.7, 22], "600 K": [0.024, 0.24, 2.3, 19], "900 K": [0.019, 0.19, 1.9, 16]}, "c": {"300 K": [0.039, 0.39, 3.9, 30], "600 K": [0.034, 0.34, 3.3, 26], "900 K": [0.027, 0.27, 2.6, 21]}}, "fermi_level_above_the_conduction_band_bottom_eV": {"300 K": [-0.1, -0.04, 0.03, 0.19], "600 K": [-0.27, -0.15, -0.02, 0.16], "900 K": [-0.46, -0.28, -0.1, 0.12]}, "conductivity_mass_in_electron_masses": {"300 K": [0.92, 0.92, 0.92, 1.1], "600 K": [1.0, 1.0, 1.1, 1.3], "900 K": [1.3, 1.3, 1.3, 1.6]}, "seebeck_mass_in_electron_masses": {"300 K": [1.6, 1.6, 1.6, 2.1], "600 K": [1.7, 1.7, 1.8, 2.0], "900 K": [1.8, 1.8, 1.8, 1.9]}, "highest_power_factor_over_relaxation_time_1e10_W_per_m_K2_s": {"300 K": 9.9, "600 K": 27, "900 K": 36}, "doping_at_that_power_factor_per_cm3": {"300 K": 1e+21, "600 K": 6e+20, "900 K": 7e+20}, "seebeck_coefficient_at_that_power_factor_microvolt_per_K": {"300 K": -63, "600 K": -139, "900 K": -171}, "with_a_coefficient_of_at_least_100_microvolt_per_K": {"highest_power_factor_over_relaxation_time_1e10_W_per_m_K2_s": {"300 K": 9.3}, "doping_at_that_power_factor_per_cm3": {"300 K": 2e+20}, "seebeck_coefficient_at_that_power_factor_microvolt_per_K": {"300 K": -131}}, "gap_of_these_bands_eV": 2.54}, "structure": {"cell": {"a": 8.14, "c": 6.316}, "sites": [["Cs", "2a", 0, 0, 0], ["Cs", "4h", 0.1838, 0.6838, 0.5], ["Pd", "2d", 0, 0.5, 0], ["H", "2b", 0, 0, 0.5], ["H", "8k", 0.3974, 0.8974, 0.1823]], "relaxed_in": "r²SCAN", "starting_structure": "a calculated one from the Materials Project"}, "ground_state": {"method": "r²SCAN", "program": "dft", "energy_above_hull_meV_per_atom": 0, "magnetic_order": "none"}, "notes_on_the_results": {"notes": ["The bands have a gap of 2.54 eV, against a gap of 2.55 eV without spin–orbit coupling.", "Within 0.3 eV of their bottom, the conduction bands have minima at M (one valley, shared by 2 bands), at Z (one valley, 0.14 eV higher) and at Z (one valley, 0.20 eV higher). Valleys with a barrier of under 15 meV between them count as one. Where two bands cross, the interpolation can make the crossing look like a valley.", "The sums count the calculated bands' states within 1.2 eV of the band edges, with BoltzTraP2's limit on the Fermi function's argument (fd._FD_XMAX) set to 60. For the second set, our script finds the mean squared velocity at each energy in bins of 0.005 meV, on up to eight randomly shifted k-meshes.", "BoltzTraP2 interpolated the bands from 232 k-points that symmetry leaves distinct, and misses further points near the edges by about 2 meV. The crystal's lattice planes lie up to 8.1 Å apart, so each k-point near a band edge was put on a line of 16 across the zone, at right angles to those planes. As a check, the sums were repeated with lines of half as many, with other random shifts. That changes the given tables of Seebeck coefficients and conductivities by 2% or less, with a coefficient's size taken as at least 86 μV/K and at most 500.", "The highest power factor is sought among the dopings of 10¹⁷ to 10²¹ per cm³ that give the coefficient the carriers' own sign, and leave the Fermi level within 0.5 eV of the gap. At 300 K it is still rising at one of those limits. At 300 K its coefficient is under 100 μV/K in size, so the carriers' own conduction of heat would leave a poor thermoelectric."]}, "run_times": {"this_property": ["r²SCAN+SOC single point with band energies, 3 runs (18 atoms, 24 k-points): from 12 s (bands at 18 k-points) to 40 s (bands at 81 k-points) on 16 vCPUs (Intel Xeon), summing to 66 s.", "r²SCAN+SOC single point with band energies (18 atoms, 24 k-points, bands at 157 k-points): 1.8 min on 16 vCPUs (Intel Xeon).", "BoltzTraP2, band interpolation and Boltzmann transport, 2 runs (18 atoms, 10 bands): 7 s (108 irreducible k-points) and 8 s (232 irreducible k-points) on 4 vCPUs (AMD EPYC).", "BoltzTraP2, band interpolation and search for valleys (18 atoms, 10 bands, 81 irreducible k-points): 1 s on 4 vCPUs (AMD EPYC).", "Together these used 47 vCPU-minutes."]}}